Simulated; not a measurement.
{"material": "amorphous Hf₇₁Zr₁₁Lu₁₀Al₈ oxide", "nominal_atomic_percent": {"Al": 2.75, "Hf": 24.4, "Lu": 3.44, "O": 65.64, "Zr": 3.78}, "how_its_cells_were_made": "The learned potential PET-MAD-S 1.6 cooled 6 melts of about 99 atoms (starting temperature 4100 to 4500 K) at 90 to 99 K/ps, with its pressure corrected to DFT's, to 45% of their starting temperature, and then to 300 K in a few ps. VASP, in r²SCAN+rVV10 without spin, then relaxed each glass's atoms and volume at 0 K. Springs kept the hot anions from pairing. So fast a quench leaves more disorder than a real glass has, and the composition may really crystallise or unmix.", "cell": "Number 3 of 6. One cell's values scatter about the glass's.", "atoms_in_the_cell": {"Al": 3, "Hf": 24, "Lu": 3, "O": 65, "Zr": 4}, "structure": {"method": "A learned potential's quench, last relaxed in r²SCAN+rVV10 by our DFT code.", "cubic_cell_side_angstrom": 10.712, "positions_angstrom": {"Al": [[7.91, 6.32, 3.01], [5.78, 5.18, 3.28], [1.76, 0.23, 4.05]], "Hf": [[9.1, 3.72, 7.48], [9.08, 10.02, 8.91], [8.08, 6.78, 7.36], [5.75, 5.07, 0.03], [6.11, 0.46, 4.12], [9.08, 9.87, 5.02], [2.43, 6.55, 7.17], [8.74, 2.62, 10.64], [2.84, 8.3, 4.15], [3.6, 3.1, 3.62], [5.31, 10.14, 9.71], [2.53, 6.1, 1.74], [1.02, 9.69, 6.8], [3.58, 1.63, 7.1], [2.92, 4.24, 9.73], [6.56, 1.7, 7.59], [10.63, 6.41, 4.94], [8.62, 10.71, 1.84], [5.39, 5.08, 6.56], [7.74, 7.58, 10.65], [5.79, 2.23, 1.32], [10.58, 5.34, 10.02], [8.37, 2.95, 4.26], [0.97, 1.65, 9.19]], "Lu": [[10.37, 7.87, 1.91], [0.64, 3.12, 1.84], [2.79, 0.42, 1.15]], "O": [[1.5, 4.78, 0.5], [9.52, 5.63, 8.23], [7.4, 1.15, 0.61], [4.83, 9.29, 4.03], [9.15, 7.55, 5.77], [4.5, 1.38, 3.0], [2.45, 2.95, 8.25], [1.17, 7.89, 5.73], [10.34, 2.94, 3.81], [2.18, 4.37, 2.99], [4.81, 4.55, 4.68], [4.8, 1.12, 8.58], [7.5, 4.65, 3.55], [1.55, 5.83, 8.88], [0.33, 0.04, 5.05], [6.91, 6.09, 9.53], [3.95, 5.42, 7.93], [7.08, 3.66, 0.6], [3.56, 9.41, 10.48], [4.76, 0.78, 0.47], [1.44, 7.5, 0.69], [9.75, 9.48, 3.12], [2.15, 9.73, 2.8], [7.75, 2.87, 8.76], [6.19, 7.06, 6.76], [7.08, 9.64, 5.4], [6.75, 2.25, 3.2], [0.16, 9.03, 8.63], [7.91, 2.42, 6.14], [5.15, 3.16, 7.11], [10.36, 3.44, 9.24], [9.03, 9.45, 0.28], [9.75, 1.09, 9.45], [1.98, 2.37, 0.1], [3.84, 5.85, 0.16], [7.37, 4.89, 6.92], [6.09, 8.69, 0.32], [9.72, 4.15, 0.82], [4.97, 9.25, 7.95], [9.65, 6.29, 3.22], [9.61, 10.18, 6.92], [3.81, 7.28, 5.7], [2.7, 10.08, 5.39], [9.82, 1.56, 1.43], [6.73, 10.12, 2.51], [9.7, 4.6, 5.58], [1.95, 0.5, 7.76], [1.28, 10.63, 10.41], [5.28, 0.83, 5.97], [3.94, 7.27, 2.64], [4.66, 3.42, 10.3], [4.86, 4.04, 2.2], [8.37, 0.78, 4.05], [9.57, 6.78, 0.19], [6.4, 6.86, 3.92], [6.38, 6.12, 1.63], [10.69, 2.5, 6.93], [7.99, 7.84, 2.06], [1.35, 7.02, 3.33], [7.17, 0.08, 8.66], [2.74, 2.56, 5.41], [1.45, 5.27, 5.85], [8.09, 8.23, 8.74], [1.96, 1.67, 3.01], [2.44, 8.39, 7.92]], "Zr": [[5.32, 8.76, 6.15], [0.79, 3.35, 5.42], [5.84, 8.25, 2.44], [1.82, 8.75, 9.83]]}}, "density": {"method": "The volume that VASP's r²SCAN+rVV10 gave after the learned potential's quench.", "known_error": "It was 4% from the measured density (root mean square) in 45 oxide glasses and dense films.", "g_per_cm3": 8.5}, "thermal_conductivity": {"method": "Calculated by the harmonic theory of Allen and Feldman, in r²SCAN+rVV10 without spin, by our plane-wave PAW DFT code. That relaxed the cell's atoms again at its volume, to 0.003 eV/Å, and found its force constants by perturbation theory, at 500 eV and Γ. They were interpolated to 4×4×4 wavevectors, with the long-ranged forces of the Born charges. A mode's diffusivity sums its couplings to the others by the heat flux, and we gave that sum's delta function a Gaussian's standard deviation of 1.1 meV, which is four spacings of the lower half of the modes. The modes have Bose–Einstein statistics, and the structure is frozen at every temperature. Anharmonicity, the long free paths of sound waves, any electrons' heat and a film's interfaces are left out.", "known_error": "It usually reads low, and it failed its check on films. For about 55 bulk oxide glasses at room temperature, it gave a median 0.8 of the measured value, and 0.65 to 1.1 for eight in ten. About a quarter of those were measured as diffusivities, which we multiplied by our own heat capacities. For 19 oxide and nitride films the median was 0.8 too, but that range was 0.5 to 1.6, and it predicted the changes between one laboratory's films no better than assuming none. In–Zn and In–Ga–Zn oxides read 0.45 to 0.75, and no oxide of Hf or Zr could be checked. Other temperatures are nearly unchecked, and the cold values can be much lower still, as Si₃N₄'s was at 100 K.", "at_300_k_w_per_m_k": 0.838, "along_x_y_and_z_at_300_k_w_per_m_k": [0.871, 0.815, 0.827], "by_temperature_w_per_m_k": {"100 K": 0.415, "150 K": 0.571, "200 K": 0.689, "250 K": 0.775, "300 K": 0.838, "400 K": 0.916, "500 K": 0.959, "600 K": 0.986}}, "dielectric_response": {"method": "Perturbation theory in r²SCAN+rVV10 by our DFT code, on a shifted 2×2×2 mesh, with the ions' part from the harmonic modes at Γ. One soft mode can dominate that part in a cell.", "known_error": "These weren't themselves checked against measurements. In 356 oxide cells both constants were a median 2% above those of a method in VASP, whose static constant erred by about 25% against measured oxides. That one was 1.6 to 1.8 times too high for five of nine films with much La or Zr, and only 0.4 to 0.6 of the four highest measured constants, those of Nb₂O₅, SrTa₂O₆, LaLuO₃ and a bismuth borate.", "electronic_dielectric_constant": 4.24, "static_dielectric_constant": 18.1, "mean_born_charges_e": {"Al": 2.88, "Hf": 5.0, "Lu": 3.79, "O": -2.46, "Zr": 4.94}}, "run_times": ["r²SCAN+rVV10 relaxation, perturbation theory with a field and Allen–Feldman sums in our DFT code (99 atoms): 791 s on 16 vCPUs (AMD EPYC)."]}